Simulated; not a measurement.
{"formula": "PbTeO3", "space_group": "P4_1", "property": "spontaneous polarisation and its reversal", "method": {"name": "r²SCAN, by the Berry phase along a path from a relaxed non-polar structure, at 0 K", "program": "The DFT code, with our own scripts for that structure, the path, the branch and the barrier", "known_error": "In our tests on 22 ferroelectric phases, the polarisation at 0 K was typically 28% from the one measured at finite temperature and usually too high, by half or more in all five with barriers under 5 meV per atom. At worst it was 6.6 times the measured one in SrBi₂Ta₂O₉ and 3.5 times in Sn₂P₂S₆, or 1.9 and 2.3 times other published values, which we took up only after seeing those misses. No measurement tests the barrier or the field."}, "notes": ["The polarisation by this route is the change from the reference, a non-polar structure halfway to the reversed crystal, on the one branch that the Berry phase follows over 7 points of a path from there to the crystal, which are interpolated and not relaxed. It is the charge that this route carries, and one that moves other atoms, or turns whole molecules, can give another size or the opposite sign.", "The reference was relaxed with its symmetry held, and is given with its own axes, origin and order of sites.", "The reference is the top of the path. Another route could be easier.", "The ideal field comes from the path's steepest slope of the energy against the polarisation, with the whole crystal turning over at once. Real crystals switch at far lower fields, by moving the walls between domains, if they don't break down first.", "Of six far references that were found, DFT was given only the one that a learned potential, PET-OMat, chose after relaxing each itself. No value here is the potential's.", "References were sought only in the crystal's primitive cell. An antipolar order that needs a larger cell wasn't tried, and could lie far lower, even below the crystal.", "Where a cation has a lone pair, as Pb, Bi and Sn can, r²SCAN can greatly overstate the polar distortion, as it did in PbTiO₃ and Sn₂P₂S₆.", "Spin–orbit coupling, which the path leaves out, may narrow the gap along it, and if it closes the gap the polarisation doesn't hold.", "The remaining notes are on the crystal's structure and ground state.", "The gap in r²SCAN is typically 20 to 30% too narrow, by our tests.", "With spin–orbit coupling a gap in r²SCAN is usually too narrow, so it needn't be nearer the real one than the gap without."], "caution": "Some of these results are doubtful; see the notes after them.", "values": {"spontaneous_polarisation_μC_per_cm2": null, "switching_barrier_upper_bound_meV_per_atom": 234, "polar_well_depth_upper_bound_meV_per_atom": 111, "ideal_switching_field_upper_bound_MV_per_cm": 51.0, "polarisation_by_this_route_μC_per_cm2": 68.6, "its_components_along_the_axes_μC_per_cm2": {"c": 68.6}, "quanta_between_branches_μC_per_cm2": {"c": 55.7}, "shifts_along_the_polarisation_Å": {"Pb": 0.45, "Te": 0.34, "O1": 0.01, "O2": -0.13, "O3": 0.12}, "reference_band_gap_eV": 1.07, "reference_energy_above_the_crystal_meV_per_atom": 234, "reference_structure": {"space_group": "P4_122", "cell": {"a": 5.277, "c": 11.588}, "sites": [["Pb", "4c", 0.2212, 0.2212, 0.375], ["Te", "4c", 0.7501, 0.7501, 0.375], ["O", "4a", 0, 0.447, 0], ["O", "4b", 0.5, 0.0635, 0], ["O", "4c", 0.5067, 0.5067, 0.375]]}}, "structure": {"cell": {"a": 5.363, "c": 11.998}, "sites": [["Pb", "4a", 0.2442, 0.2441, 0], ["Te", "4a", 0.2497, 0.2562, 0.4913], ["O", "4a", 0.018, 0.6143, 0.3387], ["O", "4a", 0.0634, 0.8801, 0.9521], ["O", "4a", 0.1215, 0.4773, 0.5976]], "relaxed_in": "r²SCAN", "starting_structure": "a calculated one from the Materials Project"}, "ground_state": {"method": "r²SCAN", "program": "dft", "energy_above_hull_meV_per_atom": 0, "magnetic_order": "none"}, "notes_on_the_results": {"notes": ["The polarisation is given as this route's and not as the crystal's, since another route gives a different one, and might be the easier if the paths were relaxed.", "The shifts of the crystal's sites run from the reference to the crystal, and are measured from the mean of the O atoms. The largest shift in any direction is 0.73 Å, of O.", "The path has a gap at every point that was calculated.", "The search went on to far references, which take a large shear, or a shift of over 1.2 Å for some atom or 0.56 Å as a root mean square. Their paths' values are printed only for comparison, since a real crystal may well not switch by so long a route.", "A far one, in space group P4_122, lies 111 meV per atom above the crystal, which is lower than any near one, and so sets the depth of the polar well. Its unrelaxed path's barrier is 111 meV per atom, and it carries 12.9 μC/cm²."]}, "run_times": {"this_property": ["r²SCAN relaxation, 3 runs (20 atoms, 32 k-points): from 22 s (4 steps) to 34 s (9 steps) on 4 vCPUs (Intel Xeon), summing to 84 s.", "r²SCAN relaxation (20 atoms, 100 k-points, 2 steps): 10 s on 16 vCPUs (AMD EPYC).", "r²SCAN single point (20 atoms, 128 k-points): 26 s on 4 vCPUs (Intel Xeon).", "r²SCAN single point with band energies, 2 runs (20 atoms, 32 k-points, bands at 43 k-points): 10 to 12 s each on 16 vCPUs (AMD EPYC).", "r²SCAN single point with band energies, 4 runs (20 atoms, 32 k-points): from 13 s (bands at 4 k-points) to 20 s (bands at 10 k-points) on 4 vCPUs (Intel Xeon), summing to 67 s.", "r²SCAN single point with Berry-phase polarisation, 17 runs (20 atoms, 108 k-points): 24 to 34 s each on 4 vCPUs, summing to 8.2 min.", "The learned potential PET-OMat, screening of polarisation-switching paths (20 atoms, 6 paths): 53 s on 4 vCPUs (AMD EPYC).", "Together these used 57 vCPU-minutes."]}}